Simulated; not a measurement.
{"formula": "NbFeP", "space_group": "P2_1/m", "property": "band gap", "method": {"name": "HSE06, without phonons or spin–orbit coupling", "program": "dft", "known_error": "In our tests HSE06 closed several narrow gaps, of up to 0.3 eV, and an optical one of 0.75 eV. A zero can also be false where the real crystal has a lower symmetry."}, "notes": ["The run keeps the crystal's symmetry, so it could miss a gap that needs orbitals or charges to order.", "The remaining notes are on the crystal's structure and ground state.", "r²SCAN puts the magnetic metals Cr, Fe and Co too low in energy beside many of their compounds, so one that has been made can seem unstable, most of all where that element is among its competing phases.", "r²SCAN can give a metal moments that are too large, or that the real one lacks, and can choose the wrong order."], "caution": "Some of these results are doubtful; see the notes after them.", "values": {"band_gap_eV": 0.0}, "structure": {"cell": {"a": 6.144, "b": 3.565, "c": 10.586, "beta": 91.16}, "sites": [["Nb", "2e", 0.0324, 0.25, 0.2105], ["Nb", "2e", 0.5259, 0.25, 0.118], ["Nb", "2e", 0.6462, 0.25, 0.4172], ["Fe", "2e", 0.008, 0.25, 0.5906], ["Fe", "2e", 0.1422, 0.25, 0.9601], ["Fe", "2e", 0.6417, 0.25, 0.705], ["P", "2e", 0.2217, 0.25, 0.4208], ["P", "2e", 0.2627, 0.25, 0.7533], ["P", "2e", 0.7771, 0.25, 0.9269]], "relaxed_in": "r²SCAN", "starting_structure": "a calculated one from the Alexandria database"}, "ground_state": {"method": "r²SCAN", "program": "dft", "energy_above_hull_meV_per_atom": 31, "band_gap_eV": 0.0, "magnetic_order": "antiferromagnetic"}, "notes_on_the_results": {"notes": ["The moments change markedly in HSE06: one on Fe is 1.92 μB, against 0.26 μB in r²SCAN.", "In a metal a hybrid usually overstates the moments of d electrons, so the larger moment needn't be the right one.", "The remaining notes are on the crystal's structure and ground state.", "The crystal lies 31 meV per atom above another structure of this formula, one from the Materials Project in space group Pnma.", "In its magnetic order, a distortion strains the crystal by up to 0.3% and shifts atoms by up to 0.03 Å, which is averaged out in the structure that is given."]}, "run_times": {"this_property": ["HSE06 single point with band energies (36 atoms, 36 k-points, bands at 15 k-points, spin-polarised): 6.6 min on 32 vCPUs (Intel Xeon).", "HSE06 single point (36 atoms, 36 k-points, spin-polarised): 2.4 min on 32 vCPUs (Intel Xeon).", "Together these used 4.8 vCPU-hours."]}}